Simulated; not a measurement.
{"formula": "Ag5In3", "space_group": "Cmmm", "property": "relaxed structure and formation energy", "method": {"name": "r²SCAN", "program": "dft", "known_error": "On alloys and other crystals with few anions or none in our tests, it missed measured formation enthalpies by 0.05 eV per atom and volumes by 1.5% on average. Its competing phases and elements may have used any of our builds. Put on one zero, their energies agreed within 0.13 meV per atom in nine of ten, but about one magnetic run in fifty ended in another state."}, "notes": ["A learned potential took the relaxation's first steps, and DFT finished it. No distortion of lower symmetry was looked for, except any that an order of spins or orbitals brings, so the crystal may be unstable against one.", "The hull is built from a list of measured and predicted phases of these elements, in the same method. Most of those were relaxed by a learned potential and then loosely by DFT, which in a few left the potential's cell as it was.", "In our tests the cohesive energies of 22 transition metals missed by 0.4 eV per atom on average, and a compound carries its elements' errors in proportion.", "The states at the Fermi level are averaged over about 0.1 eV.", "A label such as Ag1 counts that element's sites, in the structure's order.", "The formation energy is relative to fcc Ag and tetragonal In."], "values": {"formation_energy_eV_per_atom": -0.017, "energy_above_hull_meV_per_atom": 41, "cohesive_energy_eV_per_atom": 2.71, "band_gap_eV": 0.0, "states_at_fermi_level_per_eV_per_atom": 0.3, "unenhanced_sommerfeld_coefficient_mJ_per_K2_per_mol_of_atoms": 0.71, "density_g_per_cm3": 9.53, "volume_Å3_per_atom": 19.25, "magnetic_order": "none", "dimensions_of_bonding": 3, "is_polar": false, "nearest_neighbours_Å": {"Ag–In": 2.91, "Ag–Ag": 2.98}, "neighbours": {"Ag1": "4 In at 2.95 Å and 8 Ag (4 at 2.98 and 4 at 3.03 Å) [cuboctahedron]", "Ag2": "6 Ag (2 at 2.98 and 4 at 3.06 Å) and 6 In (2 at 2.98 and 4 at 2.99 Å) [cuboctahedron]", "Ag3": "6 In (2 at 2.91, 2 at 2.95 and 2 at 3.06 Å) and 6 Ag (2 at 3.03 and 4 at 3.06 Å) [cuboctahedron]", "In1": "8 Ag (4 at 2.95 and 4 at 2.98 Å) and 4 In at 3.17 Å [cuboctahedron]", "In2": "10 Ag at 2.91 to 3.06 Å and 2 In at 3.17 Å [cuboctahedron]"}, "lowest_mixture_of_other_formulas": [{"formula": "Ag3In", "space_group": "Pmmn", "share_of_atoms": 0.7, "formation_energy_eV_per_atom": -0.054, "structure_is_by_analogy": true}, {"formula": "AgIn2", "space_group": "Fm-3m", "share_of_atoms": 0.3, "formation_energy_eV_per_atom": -0.066, "structure_is_by_analogy": true}], "energy_above_that_mixture_meV_per_atom": 41}, "structure": {"cell": {"a": 8.233, "b": 8.621, "c": 4.338}, "sites": [["Ag", "2a", 0, 0, 0], ["Ag", "4e", 0.25, 0.25, 0], ["Ag", "4h", 0.2576, 0, 0.5], ["In", "2b", 0.5, 0, 0], ["In", "4j", 0, 0.2316, 0.5]], "relaxed_in": "r²SCAN", "before_relaxation": {"source": "a calculated one from the Alexandria database", "space_group": "Cmmm", "cell": {"a": 8.293, "b": 8.85, "c": 4.36}, "sites": [["Ag", "2a", 0, 0, 0], ["Ag", "4e", 0.25, 0.25, 0], ["Ag", "4h", 0.2561, 0, 0.5], ["In", "2b", 0.5, 0, 0], ["In", "4j", 0, 0.2322, 0.5]]}}, "notes_on_the_results": {"notes": ["Another structure of this formula, one from Alexandria in space group C2/c, lies 17 meV per atom below the crystal. That structure has a formation energy of −0.035 eV per atom and 19.3 Å³ per atom, and is listed with 16 atoms in its primitive cell. On its own mesh of k-points, that structure's gap is zero in r²SCAN.", "The AgIn₂ in the mixture lies 19 meV per atom below a measured form, which is in space group I4/mcm (COD 1509415).", "No lower state came from starting with parallel spins."]}, "run_times": {"relaxation_and_ground_state": ["The learned potential PET-MAD, first guess at the structure, which DFT may not use (8 atoms): 14 s on 4 vCPUs (AMD EPYC).", "r²SCAN single point, 5 runs (8 atoms): from 13 s (54 k-points, spin-polarised) to 36 s (600 k-points) on 4 vCPUs (Intel Xeon), summing to 1.8 min.", "r²SCAN relaxation, 2 runs (8 atoms): 7 s (600 k-points, 4 steps) and 8 s (252 k-points, 8 steps) on 16 vCPUs.", "r²SCAN single point with band energies (8 atoms, 300 k-points, bands at 226 k-points): 11 s on 16 vCPUs (Intel Xeon).", "Together these used 15 vCPU-minutes."]}}